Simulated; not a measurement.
{"formula": "NaLa2BiO6", "space_group": "P2_1/c", "property": "relaxed structure and formation energy", "method": {"name": "r²SCAN", "program": "dft", "known_error": "On oxides and halides in our tests, it missed measured formation enthalpies by 0.07 eV per atom and volumes by 1% on average. Its competing phases and elements may have used any of our builds. Put on one zero, their energies agreed within 0.13 meV per atom in nine of ten, but about one magnetic run in fifty ended in another state."}, "notes": ["A learned potential took the relaxation's first steps, and DFT finished it. No distortion of lower symmetry was looked for, except any that an order of spins or orbitals brings, so the crystal may be unstable against one.", "The values with spin–orbit coupling rest on a further run, with no atom moved. All the others leave it out. In our tests on four compounds of Pb, formation energies lay 0.12 eV per atom below measured enthalpies on average without the coupling, and 0.03 below with it.", "The hull is built from a list of measured and predicted phases of these elements, in the same method. Most of those were relaxed by a learned potential and then loosely by DFT, which in a few left the potential's cell as it was.", "Without spin–orbit coupling, which lowers free atoms of Tl, Pb, Bi and Po, the cohesive energy is too high.", "A label such as O1 counts that element's sites, in the structure's order.", "The formation energy is relative to bcc Na, double hcp La, rhombohedral Bi and O₂ molecules.", "Our list of phases has no other structure of this formula, so none was compared.", "The gap in r²SCAN is typically 20 to 30% too narrow, by our tests."], "values": {"formation_energy_eV_per_atom": -2.535, "energy_above_hull_meV_per_atom": 20, "cohesive_energy_eV_per_atom": 5.36, "band_gap_eV": 2.92, "gap_is_direct": false, "least_direct_gap_eV": 3.18, "density_g_per_cm3": 6.85, "volume_Å3_per_atom": 14.67, "magnetic_order": "none", "formation_energy_with_spin_orbit_eV_per_atom": -2.49, "band_gap_with_spin_orbit_eV": 2.95, "least_direct_gap_with_spin_orbit_eV": 3.2, "dimensions_of_bonding": 3, "is_polar": false, "nearest_neighbours_Å": {"Bi–O": 2.09, "Na–O": 2.32, "La–O": 2.38}, "neighbours": {"Na": "6 O (2 at 2.32, 2 at 2.36 and 2 at 2.38 Å) [NaO₆ octahedron, angles 84 to 96°]", "La": "8 O at 2.38 to 3.13 Å [1 more O at 3.58 Å]", "Bi": "6 O (2 at 2.09 and 4 at 2.11 Å) [BiO₆ octahedron]", "O1": "1 Bi at 2.09 Å, 1 Na at 2.32 Å and 3 La (1 at 2.43, 1 at 2.75 and 1 at 2.92 Å)", "O2": "1 Bi at 2.11 Å, 1 Na at 2.36 Å and 3 La (1 at 2.40, 1 at 2.68 and 1 at 3.13 Å)", "O3": "1 Bi at 2.11 Å, 1 Na at 2.38 Å and 2 La at 2.38 and 2.47 Å"}, "shortest_distances_of_other_pairs_Å": {"Na–La": 3.38, "La–Bi": 3.41}, "lowest_mixture_of_other_formulas": [{"formula": "La3BiO7", "space_group": "Cmcm", "share_of_atoms": 0.733, "formation_energy_eV_per_atom": -2.929, "structure_is_from": "Alexandria"}, {"formula": "Na3BiO4", "space_group": "P2/c", "share_of_atoms": 0.267, "formation_energy_eV_per_atom": -1.527, "structure_is_from": "the Materials Project"}], "energy_above_that_mixture_meV_per_atom": 20}, "structure": {"cell": {"a": 5.774, "b": 6.088, "c": 10.053, "beta": 123.84}, "sites": [["Na", "2a", 0, 0, 0], ["La", "4e", 0.2261, 0.0606, 0.7467], ["Bi", "2d", 0.5, 0, 0.5], ["O", "4e", 0.1486, 0.1805, 0.4435], ["O", "4e", 0.2508, 0.7136, 0.4253], ["O", "4e", 0.3931, 0.0592, 0.2657]], "relaxed_in": "r²SCAN", "before_relaxation": {"source": "a calculated one from the Alexandria database", "space_group": "P2_1/c", "cell": {"a": 5.825, "b": 6.131, "c": 10.228, "beta": 123.26}, "sites": [["Na", "2a", 0, 0, 0], ["La", "4e", 0.22, 0.0589, 0.7443], ["Bi", "2d", 0.5, 0, 0.5], ["O", "4e", 0.1465, 0.1831, 0.4413], ["O", "4e", 0.2385, 0.7159, 0.4153], ["O", "4e", 0.4073, 0.0699, 0.2697]]}}, "notes_on_the_results": {"notes": ["Through its 6 O, Na shares faces with 2 La, edges with 4 La, and corners with 2 La and 6 Bi. Through its 8 O, La shares faces with 1 Na and 1 Bi, edges with 2 Na, 4 La and 2 Bi, and corners with 1 Na, 6 La and 1 Bi. Through its 6 O, Bi shares faces with 2 La, edges with 4 La, and corners with 6 Na and 2 La.", "No moments survive from a start with parallel spins.", "The band gap is indirect, from the zone-boundary point k = (0, 0.5, 0.5) to Γ. The least direct gap lies at a point near k = (0.13, 0, −0.17). Here k is in the reciprocal axes of the conventional cell."]}, "run_times": {"relaxation_and_ground_state": ["The learned potential PET-MAD, first guess at the structure, which DFT may not use (20 atoms): 9 s on 4 vCPUs (Intel Xeon).", "r²SCAN single point, 2 runs (20 atoms): 10 s (24 k-points) and 30 s (36 k-points, spin-polarised) on 4 vCPUs (Intel Xeon).", "r²SCAN single point (20 atoms, 140 k-points): 14 s on 16 vCPUs (Intel Xeon).", "r²SCAN relaxation (20 atoms, 36 k-points, 6 steps): 13 s on 16 vCPUs (Intel Xeon).", "r²SCAN single point with band energies (20 atoms, 36 k-points, bands at 97 k-points): 13 s on 16 vCPUs (AMD EPYC).", "r²SCAN single point with band energies, 2 runs (20 atoms, 36 k-points): 15 s (bands at 10 k-points) and 20 s (bands at 20 k-points) on 4 vCPUs (Intel Xeon).", "r²SCAN+SOC single point with band energies (20 atoms, 24 k-points, bands at 14 k-points): 50 s on 16 vCPUs (Intel Xeon).", "Together these used 30 vCPU-minutes."]}}